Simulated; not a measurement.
{"material": "AlN/In₀.₂₅Ga₀.₇₅N on GaN(0001)", "family": "junctions of wurtzite nitrides and oxides", "design": {"substrate": "GaN", "face": "0001", "first": "AlN", "second": "In0.25Ga0.75N"}, "junction": "AlN/In₀.₂₅Ga₀.₇₅N on GaN(0001)", "substrate": "GaN", "face": "0001", "method": "VASP. Each layer is strained to the substrate's lattice and relaxed in r²SCAN+rVV10. Its band edges are HSE06's, plus the shift that spin–orbit coupling gives the valence edge in r²SCAN. A superlattice of the two, relaxed in r²SCAN, lines them up. An alloy's conduction edge is the centre of its lowest unfolded valley.", "check_against_measurements": {"summary": "Against ten measured wurtzite junctions, all with GaN or ZnO as one side, changes in the barrier for holes were worse than predicting none. That comes from ScAlN on GaN, which missed a second-hand value (Jin et al., 2020, as quoted by Lonergan et al., 2026) by 0.79 eV. Our DFT code gives the same barrier within 0.01, and the cause is unchecked. Scandium was left out of these rules after that was seen. The other nine missed by 0.07 on average, where their measured barriers average only 0.11 and none is over 0.25, so they miss the bar too. Of four barriers for electrons, two came out at about half the measured value, and one at over twice it. Larger barriers are unchecked, and the gaps weren't scored.", "properties": {"barrier for electrons": {"bar": "missed, with only four measured junctions against the six needed, which were 0.18 eV off on barriers that average 0.33", "least_change_taken_as_resolved": "0.35 eV"}, "barrier for holes": {"bar": "missed, with an error in a change of 0.25 eV, or 0.09 without one junction with scandium, where predicting no change has 0.17 and the bar is half of that", "least_change_taken_as_resolved": "0.35 eV"}}, "failed": {"barrier for holes, counting one junction with scandium, which was then left out of the family": "an error in a change of 0.25 eV, against a bar of 0.09 and 0.17 for predicting no change"}}, "limits": "The atoms are at rest and the interfaces abrupt. Each layer is taken as coherent and uniform, whether or not it could be grown so. This method's gaps are mostly too small, by up to about 0.3 eV in cubic III–V compounds, 0.5 in cubic II–VI ones and 0.9 in ZnO, so it can close a narrow gap that is really open. On this polar face the layers' polarisation gives them fields. The barriers are the steps at the interfaces, without those. An alloy's small cell can split its top valence bands without any strain, which lifts its valence edge. The small cell also mixes the valleys, so the conduction edge can lie 0.3 eV above the cell's lowest level, and is then uncertain by about 0.1. The line-up is the mean over two cuts of the alloy's cell, of which the first is shown.", "definition": "A barrier is the step in energy that a carrier meets in passing from the first layer into the second, as the mean of the superlattice's two interfaces. For electrons it is the second layer's conduction edge less the first's, and for holes the first layer's valence edge less the second's.", "barriers_eV": {"HSE06": {"electrons": -2.021, "holes": -0.768}, "HSE06 with spin–orbit coupling": {"electrons": -2.021, "holes": -0.764}}, "alignment_as_calculated": "of type I, with both carriers in the second layer", "fields_along_0001_in_the_superlattices_layers_MV_per_cm": [10.0, -7.8], "first_layer": {"material": "AlN", "cell": "four atoms", "unstrained_a_by_Vegards_law_A": 3.102, "mean_strain_in_plane_percent": 2.58, "strain_along_growth_axis_percent": -1.56, "mean_tensile_stress_in_plane_GPa": 11.5, "mean_bond_lengths_A": {"Al–N": 1.913}, "band_gap_eV": {"HSE06": 5.08, "HSE06 with spin–orbit coupling": 5.08}, "HSE06_valleys_above_conduction_edge_eV": {"Γ": [0.0], "U": [1.04, 1.04, 1.04], "K": [1.26], "M": [1.55, 1.55, 1.55]}, "r2SCAN_splitting_of_top_two_valence_bands_eV": 0.531, "structure_before_relaxing": {"cell_A": [[3.182, 0.0, 0.0], [-1.591, 2.756, 0.0], [0.0, 0.0, 4.895]], "symbols": ["Al", "N", "Al", "N"], "positions_A": [[0.0, 1.837, 1.224], [0.0, 1.837, 3.059], [1.591, 0.919, 3.671], [1.591, 0.919, 0.612]]}, "structure_after_relaxing": {"cell_A": [[3.182, 0.0, 0.0], [-1.591, 2.756, 0.0], [0.0, 0.0, 4.892]], "symbols": ["Al", "N", "Al", "N"], "positions_A": [[0.0, 1.837, 1.189], [-0.0, 1.837, 3.092], [1.591, 0.919, 3.635], [1.591, 0.919, 0.646]]}}, "second_layer": {"material": "In0.25Ga0.75N", "cell": "one special quasirandom structure of 32 atoms", "unstrained_a_by_Vegards_law_A": 3.272, "mean_strain_in_plane_percent": -2.75, "strain_along_growth_axis_percent": 1.76, "mean_tensile_stress_in_plane_GPa": -11.3, "mean_bond_lengths_A": {"Ga–N": 1.941, "In–N": 2.091}, "band_gap_eV": {"HSE06": 2.291, "HSE06 with spin–orbit coupling": 2.295}, "HSE06_valleys_above_conduction_edge_eV": {"Γ": [0.0], "U": [2.46, 2.48, 2.5], "K": [3.32], "M": [3.79, 3.77, 3.75]}, "r2SCAN_splitting_of_top_two_valence_bands_by_strain_and_the_cells_low_symmetry_eV": 0.06, "structure_before_relaxing": {"cell_A": [[6.364, 0.0, 0.0], [-3.182, 5.511, 0.0], [0.0, 0.0, 10.807]], "symbols": ["In", "N", "Ga", "N", "Ga", "N", "Ga", "N", "Ga", "N", "In", "N", "Ga", "N", "Ga", "N", "Ga", "N", "Ga", "N", "In", "N", "Ga", "N", "Ga", "N", "Ga", "N", "In", "N", "Ga", "N"], "positions_A": [[0.0, 1.837, 1.351], [0.0, 1.837, 3.377], [1.591, 0.919, 4.053], [1.591, 0.919, 0.675], [0.0, 1.837, 6.755], [0.0, 1.837, 8.781], [1.591, 0.919, 9.456], [1.591, 0.919, 6.079], [-1.591, 4.593, 1.351], [-1.591, 4.593, 3.377], [0.0, 3.674, 4.053], [0.0, 3.674, 0.675], [-1.591, 4.593, 6.755], [-1.591, 4.593, 8.781], [0.0, 3.674, 9.456], [0.0, 3.674, 6.079], [3.182, 1.837, 1.351], [3.182, 1.837, 3.377], [4.773, 0.919, 4.053], [4.773, 0.919, 0.675], [3.182, 1.837, 6.755], [3.182, 1.837, 8.781], [4.773, 0.919, 9.456], [4.773, 0.919, 6.079], [1.591, 4.593, 1.351], [1.591, 4.593, 3.377], [3.182, 3.674, 4.053], [3.182, 3.674, 0.675], [1.591, 4.593, 6.755], [1.591, 4.593, 8.781], [3.182, 3.674, 9.456], [3.182, 3.674, 6.079]]}, "structure_after_relaxing": {"cell_A": [[6.364, 0.0, 0.0], [-3.182, 5.511, 0.0], [0.0, 0.0, 10.816]], "symbols": ["In", "N", "Ga", "N", "Ga", "N", "Ga", "N", "Ga", "N", "In", "N", "Ga", "N", "Ga", "N", "Ga", "N", "Ga", "N", "In", "N", "Ga", "N", "Ga", "N", "Ga", "N", "In", "N", "Ga", "N"], "positions_A": [[0.011, 1.839, 1.371], [0.015, 1.752, 3.454], [1.587, 0.896, 4.066], [1.681, 0.868, 0.589], [-0.005, 1.801, 6.788], [-0.013, 1.817, 8.795], [1.587, 0.901, 9.476], [1.512, 0.854, 6.037], [-1.591, 4.611, 1.321], [-1.661, 4.658, 3.257], [-0.009, 3.709, 4.134], [-0.014, 3.78, 0.599], [-1.618, 4.591, 6.794], [-1.625, 4.585, 8.777], [-0.028, 3.674, 9.468], [-0.079, 3.624, 6.241], [3.17, 1.821, 1.355], [3.172, 1.826, 3.349], [4.78, 0.911, 4.021], [4.679, 0.882, 0.64], [3.192, 1.852, 6.786], [3.179, 1.849, 8.911], [4.761, 0.922, 9.535], [4.866, 0.959, 5.95], [1.581, 4.603, 1.314], [1.665, 4.644, 3.268], [3.195, 3.693, 3.955], [3.185, 3.666, 0.703], [1.65, 4.601, 6.854], [1.603, 4.588, 8.963], [3.192, 3.671, 9.57], [3.291, 3.734, 5.893]]}}, "superlattice_before_relaxing": {"cell_A": [[6.364, 0.0, 0.0], [-3.182, 5.511, 0.0], [0.0, 0.0, 30.901]], "symbols": ["Al", "N", "Al", "N", "Al", "N", "Al", "N", "Al", "N", "Al", "N", "Al", "N", "Al", "N", "Al", "N", "Al", "N", "Al", "N", "Al", "N", "Al", "N", "Al", "N", "Al", "N", "Al", "N", "Al", "N", "Al", "N", "Al", "N", "Al", "N", "Al", "N", "Al", "N", "Al", "N", "Al", "N", "In", "N", "Ga", "N", "Ga", "N", "Ga", "N", "Ga", "N", "In", "N", "Ga", "N", "Ga", "N", "Ga", "N", "Ga", "N", "In", "N", "Ga", "N", "Ga", "N", "Ga", "N", "In", "N", "Ga", "N", "In", "N", "Ga", "N", "Ga", "N", "In", "N", "Ga", "N", "Ga", "N", "Ga", "N", "Ga", "N"], "positions_A": [[0.0, 1.837, 1.189], [0.0, 1.837, 3.092], [1.591, 0.919, 3.635], [1.591, 0.919, 0.646], [0.0, 1.837, 6.081], [0.0, 1.837, 7.984], [1.591, 0.919, 8.528], [1.591, 0.919, 5.538], [0.0, 1.837, 10.974], [0.0, 1.837, 12.877], [1.591, 0.919, 13.42], [1.591, 0.919, 10.431], [-1.591, 4.593, 1.189], [-1.591, 4.593, 3.092], [0.0, 3.674, 3.635], [0.0, 3.674, 0.646], [-1.591, 4.593, 6.081], [-1.591, 4.593, 7.984], [0.0, 3.674, 8.528], [0.0, 3.674, 5.538], [-1.591, 4.593, 10.974], [-1.591, 4.593, 12.877], [0.0, 3.674, 13.42], [0.0, 3.674, 10.431], [3.182, 1.837, 1.189], [3.182, 1.837, 3.092], [4.773, 0.919, 3.635], [4.773, 0.919, 0.646], [3.182, 1.837, 6.081], [3.182, 1.837, 7.984], [4.773, 0.919, 8.528], [4.773, 0.919, 5.538], [3.182, 1.837, 10.974], [3.182, 1.837, 12.877], [4.773, 0.919, 13.42], [4.773, 0.919, 10.431], [1.591, 4.593, 1.189], [1.591, 4.593, 3.092], [3.182, 3.674, 3.635], [3.182, 3.674, 0.646], [1.591, 4.593, 6.081], [1.591, 4.593, 7.984], [3.182, 3.674, 8.528], [3.182, 3.674, 5.538], [1.591, 4.593, 10.974], [1.591, 4.593, 12.877], [3.182, 3.674, 13.42], [3.182, 3.674, 10.431], [0.011, 1.839, 16.048], [0.015, 1.752, 18.132], [1.587, 0.896, 18.744], [1.681, 0.868, 15.266], [-0.005, 1.801, 21.466], [-0.013, 1.817, 23.472], [1.587, 0.901, 24.153], [1.512, 0.854, 20.715], [-1.591, 4.611, 15.998], [-1.661, 4.658, 17.934], [-0.009, 3.709, 18.811], [-0.014, 3.78, 15.277], [-1.618, 4.591, 21.472], [-1.625, 4.585, 23.454], [-0.028, 3.674, 24.145], [-0.079, 3.624, 20.918], [3.17, 1.821, 16.032], [3.172, 1.826, 18.026], [4.78, 0.911, 18.699], [4.679, 0.882, 15.317], [3.192, 1.852, 21.464], [3.179, 1.849, 23.588], [4.761, 0.922, 24.213], [4.866, 0.959, 20.627], [1.581, 4.603, 15.991], [1.665, 4.644, 17.945], [3.195, 3.693, 18.632], [3.185, 3.666, 15.38], [1.65, 4.601, 21.531], [1.603, 4.588, 23.64], [3.192, 3.671, 24.247], [3.291, 3.734, 20.571], [0.011, 1.839, 26.864], [0.015, 1.752, 28.947], [1.587, 0.896, 29.559], [1.681, 0.868, 26.082], [-1.591, 4.611, 26.814], [-1.661, 4.658, 28.749], [-0.009, 3.709, 29.627], [-0.014, 3.78, 26.092], [3.17, 1.821, 26.848], [3.172, 1.826, 28.842], [4.78, 0.911, 29.514], [4.679, 0.882, 26.133], [1.581, 4.603, 26.807], [1.665, 4.644, 28.761], [3.195, 3.693, 29.448], [3.185, 3.666, 26.196]]}, "superlattice_after_relaxing": {"cell_A": [[6.364, 0.0, 0.0], [-3.182, 5.511, 0.0], [0.0, 0.0, 30.901]], "symbols": ["Al", "N", "Al", "N", "Al", "N", "Al", "N", "Al", "N", "Al", "N", "Al", "N", "Al", "N", "Al", "N", "Al", "N", "Al", "N", "Al", "N", "Al", "N", "Al", "N", "Al", "N", "Al", "N", "Al", "N", "Al", "N", "Al", "N", "Al", "N", "Al", "N", "Al", "N", "Al", "N", "Al", "N", "In", "N", "Ga", "N", "Ga", "N", "Ga", "N", "Ga", "N", "In", "N", "Ga", "N", "Ga", "N", "Ga", "N", "Ga", "N", "In", "N", "Ga", "N", "Ga", "N", "Ga", "N", "In", "N", "Ga", "N", "In", "N", "Ga", "N", "Ga", "N", "In", "N", "Ga", "N", "Ga", "N", "Ga", "N", "Ga", "N"], "positions_A": [[-0.007, 1.81, 1.183], [-0.004, 1.816, 3.072], [1.587, 0.914, 3.644], [1.594, 0.899, 0.602], [-0.001, 1.837, 6.09], [0.001, 1.839, 7.976], [1.59, 0.92, 8.547], [1.592, 0.918, 5.527], [0.003, 1.843, 11.01], [0.005, 1.846, 12.905], [1.617, 0.921, 13.433], [1.592, 0.923, 10.433], [-1.612, 4.587, 1.204], [-1.61, 4.591, 3.085], [-0.004, 3.666, 3.619], [-0.006, 3.67, 0.762], [-1.588, 4.59, 6.09], [-1.588, 4.594, 7.976], [0.001, 3.674, 8.546], [-0.001, 3.67, 5.513], [-1.592, 4.594, 10.992], [-1.593, 4.596, 12.875], [0.007, 3.702, 13.444], [0.004, 3.677, 10.432], [3.177, 1.831, 1.161], [3.178, 1.835, 3.058], [4.769, 0.914, 3.645], [4.757, 0.899, 0.595], [3.181, 1.833, 6.101], [3.183, 1.836, 7.984], [4.777, 0.919, 8.546], [4.769, 0.918, 5.528], [3.186, 1.847, 10.986], [3.189, 1.854, 12.865], [4.76, 0.92, 13.439], [4.779, 0.923, 10.432], [1.6, 4.588, 1.203], [1.602, 4.591, 3.084], [3.178, 3.666, 3.655], [3.175, 3.669, 0.566], [1.586, 4.59, 6.09], [1.59, 4.594, 7.976], [3.183, 3.677, 8.537], [3.18, 3.668, 5.536], [1.599, 4.595, 10.992], [1.604, 4.597, 12.875], [3.187, 3.678, 13.46], [3.185, 3.68, 10.418], [0.014, 1.841, 16.041], [0.021, 1.76, 18.14], [1.593, 0.903, 18.733], [1.701, 0.883, 15.3], [0.0, 1.807, 21.459], [-0.012, 1.817, 23.483], [1.585, 0.899, 24.144], [1.512, 0.856, 20.723], [-1.584, 4.618, 15.995], [-1.659, 4.664, 17.948], [-0.003, 3.718, 18.799], [0.01, 3.795, 15.322], [-1.614, 4.595, 21.465], [-1.624, 4.585, 23.463], [-0.03, 3.672, 24.136], [-0.078, 3.627, 20.923], [3.187, 1.835, 16.038], [3.184, 1.836, 18.048], [4.789, 0.923, 18.702], [4.682, 0.882, 15.312], [3.191, 1.854, 21.453], [3.176, 1.845, 23.592], [4.76, 0.921, 24.192], [4.871, 0.965, 20.643], [1.6, 4.615, 16.01], [1.679, 4.656, 17.974], [3.204, 3.7, 18.636], [3.188, 3.674, 15.369], [1.649, 4.603, 21.519], [1.599, 4.585, 23.644], [3.19, 3.669, 24.225], [3.295, 3.738, 20.587], [-0.001, 1.824, 26.85], [-0.008, 1.73, 28.955], [1.594, 0.899, 29.526], [1.675, 0.86, 26.089], [-1.606, 4.602, 26.799], [-1.694, 4.651, 28.754], [-0.008, 3.711, 29.538], [-0.022, 3.771, 26.105], [3.167, 1.82, 26.82], [3.169, 1.828, 28.825], [4.75, 0.897, 29.512], [4.671, 0.875, 26.123], [1.582, 4.599, 26.777], [1.673, 4.647, 28.741], [3.17, 3.679, 29.457], [3.179, 3.66, 26.186]]}, "run_times": ["r²SCAN+rVV10 relaxation of a strained layer in VASP, 2 runs (4 to 32 atoms): 103 to 1,877 s each on 16 vCPUs (AMD EPYC, Intel Xeon).", "r²SCAN and HSE06 levels of a strained layer in VASP, 2 runs (4 to 32 atoms): 64 to 3,536 s each on 16 vCPUs (AMD EPYC, Intel Xeon).", "r²SCAN levels of a strained layer, without and with spin–orbit coupling, in VASP, 2 runs (4 to 32 atoms): 24 to 1,891 s each on 16 vCPUs (AMD EPYC, Intel Xeon).", "r²SCAN relaxation of the superlattice in VASP, 3 runs (96 atoms): 666 to 4,827 s each on 60 vCPUs (AMD EPYC, Intel Xeon)."]}